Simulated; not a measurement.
{"formula": "Y3NbCo8", "space_group": "R3m", "property": "plasma frequency and Fermi velocity", "method": {"name": "r²SCAN", "program": "The DFT code and BoltzTraP2 26.3.1", "known_error": "In our tests on 28 metals, its plasma frequencies missed the measured ones by 13% in the median and were mostly too high, most of all in the magnets Fe and FeSn, at 1.7 and 2.6 times the measured."}, "notes": ["BoltzTraP2 interpolated the bands from 132 irreducible k-points. The sums over the Fermi surface are at 300 K, without spin–orbit coupling. The plasma frequency is Drude's, unscreened. All electrons are taken to have one mean free path λ, which isn't calculated. Correlations that make electrons heavier are left out.", "These are the figures of the magnetic order that is given, and can change much with that order.", "The remaining notes are on the crystal's structure and ground state.", "r²SCAN puts the magnetic metals Cr, Fe and Co too low in energy beside many of their compounds, so one that has been made can seem unstable, most of all where that element is among its competing phases.", "r²SCAN can give a metal moments that are too large, or that the real one lacks, and can choose the wrong order."], "caution": "The crystal's structure or ground state is in some doubt; see the notes after the results.", "values": {"plasma_frequency_eV": 2.54, "rms_fermi_velocity_1e5_m_per_s": 2.07, "resistivity_times_mean_free_path_1e-16_ohm_m2": 18.0, "lowest_plasma_frequency_eV": 2.23, "highest_plasma_frequency_eV": 2.68, "resistivity_times_mean_free_path_along_best_axis_1e-16_ohm_m2": 16.5, "resistivity_times_mean_free_path_along_worst_axis_1e-16_ohm_m2": 22.1, "spin_polarisation_of_current_percent": 21}, "structure": {"cell": {"a": 4.999, "c": 24.438}, "sites": [["Y", "3a", 0, 0, 0], ["Y", "3a", 0, 0, 0.1261], ["Y", "3a", 0, 0, 0.5014], ["Nb", "3a", 0, 0, 0.6247], ["Co", "3a", 0, 0, 0.3131], ["Co", "3a", 0, 0, 0.8123], ["Co", "9b", 0.1643, 0.8357, 0.8993], ["Co", "9b", 0.1688, 0.8312, 0.3932]], "relaxed_in": "r²SCAN", "starting_structure": "a calculated one from the Alexandria database"}, "ground_state": {"method": "r²SCAN", "program": "dft", "energy_above_hull_meV_per_atom": 116, "magnetic_order": "ferrimagnetic", "kind_of_order_is_decided_in_this_method": false}, "notes_on_the_results": {"notes": ["The plasma frequency is 2.68 eV in the ab plane and 2.23 along c, with a root mean square of 2.54.", "The resistivity times λ is 16.5 × 10⁻¹⁶ Ω m² in the ab plane and 22.1 along c, with a harmonic mean of 18.0.", "The mean plasma frequency is 1.97 eV for the majority spin and 1.59 eV for the minority spin, which add in squares. In these sums the two spins have 0.26 and 0.58 states per eV and atom, with root-mean-square velocities of 2.88 and 1.57 × 10⁵ m/s. With one relaxation time, the current's spin polarisation is 21%, in favour of the majority spin.", "The remaining notes are on the crystal's structure and ground state.", "The magnetic order is undecided, since the lowest states are too close to rank with confidence."]}, "run_times": {"this_property": ["r²SCAN single point with band energies, 3 runs (12 atoms, 512 k-points, spin-polarised): from 49 s (bands at 58 k-points) to 3.1 min (bands at 320 k-points) on 16 vCPUs (Intel Xeon), summing to 4.8 min.", "BoltzTraP2, band interpolation and Boltzmann transport, 2 runs (12 atoms): 7 s (21 bands, 58 irreducible k-points) and 7 s (20 bands, 132 irreducible k-points) on 4 vCPUs (AMD EPYC).", "Together these used 78 vCPU-minutes."]}}